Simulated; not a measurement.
{"formula": "Hf2Pt2AlBi", "space_group": "I-42d", "property": "band gap under pressure", "method": {"name": "r²SCAN, from cells of slightly less and more volume with the shape and atoms relaxed, at 0 K", "program": "dft", "known_error": "In our tests of r²SCAN on nine mostly stiff crystals without moments, the gap's dE/d ln V was on average 1.0 eV from the measured one and its dE/dP 7 meV per GPa, though a soft crystal's error per GPa can be many times that."}, "notes": ["The slopes leave out spin–orbit coupling, which can change them.", "The remaining notes are on the crystal's structure and ground state.", "In an intermetallic compound, boride, carbide or silicide of a transition metal, the gap in r²SCAN can be too wide as well as too narrow.", "With spin–orbit coupling a gap in r²SCAN is usually too narrow, so it needn't be nearer the real one than the gap without."], "values": {"gap_slope_with_pressure_meV_per_GPa": 13.6, "gap_slope_with_log_volume_eV": -1.91, "least_direct_gap_slope_with_log_volume_eV": -1.91, "hydrostatic_bulk_modulus_GPa": 141}, "structure": {"cell": {"a": 6.335, "c": 12.632}, "sites": [["Hf", "8c", 0, 0, 0.245], ["Pt", "8d", 0.2301, 0.25, 0.125], ["Al", "4a", 0, 0, 0], ["Bi", "4b", 0, 0, 0.5]], "relaxed_in": "r²SCAN", "starting_structure": "a calculated one from the Open Quantum Materials Database"}, "ground_state": {"method": "r²SCAN", "program": "dft", "energy_above_hull_meV_per_atom": 0, "band_gap_eV": 0.98, "band_gap_with_spin_orbit_eV": 0.87, "magnetic_order": "none"}, "notes_on_the_results": {"notes": ["With 2% less and more volume (steps of 0.02 in ln V), and the shape and atoms relaxed, the pressure changes by +2.95 and −2.68 GPa, which is a bulk modulus of 141 GPa. Each 1% of volume changes a by 0.33% and c by 0.34%.", "The r²SCAN gap changes by +38 meV when squeezed and by −39 meV when stretched, so dE/d ln V is −1.91 eV and dE/dP is 13.6 meV per GPa.", "The gap stays direct, so the least direct gap has nearly the same slope."]}, "run_times": {"this_property": ["r²SCAN relaxation in a fixed cell, 5 runs (12 atoms, 147 k-points): from 9 s (1 step) to 21 s (4 steps) on 16 vCPUs (AMD EPYC), summing to 76 s.", "r²SCAN single point with band energies, 3 runs (12 atoms, bands at 31 k-points): from 26 s (36 k-points) to 31 s (5×5×5 k-mesh) on 4 vCPUs (AMD EPYC), summing to 87 s.", "Together these used 26 vCPU-minutes."]}}